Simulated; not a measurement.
{"formula": "C16H13ClO2", "space_group": "P2_1", "property": "Bader charges", "method": {"name": "r²SCAN+rVV10, with Bader's analysis of the density", "program": "our DFT code", "known_error": "In our tests on over 100 crystals, our DFT code's and VASP's mean charges of an element differed by 0.01 e in the median, and by about 0.3 e at most, in perchlorates, where our DFT code's match a calculation with all the electrons."}, "notes": ["Sites are numbered by element in the order of the structure's list, and are given only where an element's atoms differ by 0.05 e or more.", "A Bader charge is not an oxidation state: in a salt it's usually smaller, and in an alloy it also counts how the atoms share the space.", "Our own script averages the atoms' charges, and gives any maximum of the density on a bond between two like atoms of a non-metal or metalloid to those atoms.", "The remaining notes are on the crystal's structure and ground state.", "In a crystal of molecules, the gap in r²SCAN+rVV10 was typically 35 to 45% narrower than by G₀W₀ in our tests."], "structure": {"cell": {"a": 11.042, "b": 4.498, "c": 13.524, "beta": 112.26}, "sites": [["C", "2a", 0.0271, -0.0183, 0.1445], ["C", "2a", 0.0426, 0.1418, 0.2366], ["C", "2a", 0.1111, 0.03, 0.0914], ["C", "2a", 0.1211, 0.8315, 0.7082], ["C", "2a", 0.1432, 0.3498, 0.2765], ["C", "2a", 0.1742, 0.762, 0.6223], ["C", "2a", 0.2094, 0.2411, 0.131], ["C", "2a", 0.2272, 0.3997, 0.2236], ["C", "2a", 0.2295, 0.8763, 0.8147], ["C", "2a", 0.2771, 0.9864, 0.6254], ["C", "2a", 0.2914, 0.0836, 0.5331], ["C", "2a", 0.3424, 1, 0.8214], ["C", "2a", 0.3632, 0.0901, 0.7257], ["C", "2a", 0.39, 0.2854, 0.5392], ["C", "2a", 0.463, 0.287, 0.7308], ["C", "2a", 0.4762, 0.3852, 0.638], ["H", "2a", 0.0226, 0.5671, 0.5123], ["H", "2a", 0.0514, 0.3202, 0.8847], ["H", "2a", 0.0603, 0.0332, 0.6852], ["H", "2a", 0.0994, 0.9056, 0.0197], ["H", "2a", 0.1548, 0.4736, 0.3484], ["H", "2a", 0.2213, 0.5426, 0.641], ["H", "2a", 0.2112, 0.8173, 0.8856], ["H", "2a", 0.224, 0.0033, 0.4565], ["H", "2a", 0.3049, 0.5624, 0.2532], ["H", "2a", 0.3992, 0.3669, 0.4669], ["H", "2a", 0.4189, 0.0474, 0.8985], ["H", "2a", 0.4473, 1.0427, 0.3571], ["H", "2a", 0.4716, 0.8682, 0.1919], ["O", "2a", 0.0399, 0.5834, 0.7116], ["O", "2a", 0.0731, 0.7526, 0.5192], ["Cl", "2a", 0.3096, 0.3156, 0.0607]], "relaxed_in": "r²SCAN+rVV10", "starting_structure": "a measured one from the Crystallography Open Database"}, "values": {"mean_charges_e": {"C": 0.08, "H": 0.11, "O": -1.18, "Cl": -0.27}, "charges_of_unlike_sites_e": {"C1": -0.02, "C2": 0.53, "C3": 0.0, "C4": 0.47, "C5": -0.03, "C6": 0.54, "C7": 0.03, "C8": 0.01, "C9": -0.07, "C10": -0.05, "C11": -0.03, "C12": -0.03, "C13": -0.02, "C14": -0.04, "C15": -0.05, "C16": -0.04, "H1": 0.64, "H2": 0.08, "H3": 0.07, "H4": 0.08, "H5": 0.08, "H6": 0.06, "H7": 0.06, "H8": 0.07, "H9": 0.09, "H10": 0.04, "H11": 0.05, "H12": 0.05, "H13": 0.06}, "mean_basin_volumes_Å3": {"C": 10.3, "H": 6.2, "O": 14.6, "Cl": 31.1}}, "ground_state": {"method": "r²SCAN+rVV10", "program": "our DFT code", "energy_above_hull_meV_per_atom": 222, "magnetic_order": "none"}, "notes_on_the_results": {"notes": ["The basins leave out 2% of the cell, where the density is under 0.001 electrons per bohr³.", "The remaining notes are on the crystal's structure and ground state.", "Its volume ends 8% smaller than in the measured structure from which it began. The calculation leaves out thermal and zero-point expansion."]}, "run_times": {"this_property": ["Our DFT code, r²SCAN+rVV10 single point with Bader charges (64 atoms, 70 k-points): 49 s on 16 vCPUs (Intel Xeon)."]}}